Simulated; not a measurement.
{"formula": "SrLaSbTe", "space_group": "R3m", "property": "piezoelectric response", "method": {"name": "r²SCAN+rVV10, from the Berry phases and stresses of strained cells, the Born charges and the vibrations at Γ, at 0 K, with the response to a field in r²SCAN", "program": "dft", "known_error": "In our tests of r²SCAN on three crystals like wurtzite, d₃₃ was 2 to 20% from the measured one, and a soft crystal's coefficients, or those whose electrons' and atoms' parts largely cancel, can be much further off."}, "notes": ["The coefficients are the independent ones of one domain, in Voigt's notation, with x along a and y in the plane of a and b. e is for a held strain, and d for a free crystal. Both change sign in the inverted crystal.", "The values leave out spin–orbit coupling.", "The remaining notes are on the crystal's structure and ground state.", "Without spin–orbit coupling, a narrow gap in r²SCAN+rVV10 of a compound of Sb, Te, Hg or Tl can be too wide as well as too narrow.", "With spin–orbit coupling a gap in r²SCAN+rVV10 is usually too narrow, so it needn't be nearer the real one than the gap without."], "values": {"largest_longitudinal_e_C_per_m2": 0.13, "largest_longitudinal_d_pC_per_N": 1.4, "largest_shear_d_pC_per_N": 2.8, "size_of_hydrostatic_d_pC_per_N": 0.2, "largest_longitudinal_g_mV_m_per_N": 9.0, "largest_thickness_coupling_k2_percent": 0.1, "largest_shear_thickness_coupling_k2_percent": 0.2, "largest_clamped_film_e31f_C_per_m2": 0.11, "largest_harvesting_figure_GPa": 0.08, "e_C_per_m2": {"e15": -0.1, "e22": 0.08, "e31": -0.01, "e33": 0.03}, "d_pC_per_N": {"d15": -2.3, "d22": 0.8, "d31": -0.3, "d33": 0.8}, "elastic_constants_GPa": {"C11": 80.2, "C12": 22.9, "C13": 31.0, "C33": 66.3, "C44": 35.5, "C14": 12.7}}, "structure": {"cell": {"a": 4.674, "c": 22.954}, "sites": [["Sr", "3a", 0, 0, 0], ["La", "3a", 0, 0, 0.4928], ["Sb", "3a", 0, 0, 0.7514], ["Te", "3a", 0, 0, 0.2448]], "relaxed_in": "r²SCAN+rVV10", "starting_structure": "a calculated one from the Alexandria database"}, "ground_state": {"method": "r²SCAN+rVV10", "program": "dft", "energy_above_hull_meV_per_atom": 66, "magnetic_order": "none"}, "notes_on_the_results": {"notes": ["The longitudinal e is largest in size along (x, y, z) = (0.00, −0.91, 0.41), at −0.13 C/m². Of that, +0.11 comes from the electrons with the atoms held, and −0.24 from the atoms' shifts, to which the vibration at 124 cm⁻¹ (51% Sb, 26% Sr and 19% La, by kinetic energy) gives −0.22.", "A plate's most nearly longitudinal thickness vibration has a coupling k² of up to 0.1%, with the plate's normal along (x, y, z) = (0.00, −0.95, 0.32). Along it, the static permittivity with the cell held is 18.5, and the stiffness against stretching is 98 GPa. A shear thickness vibration's k² is up to 0.2%, with the normal along a. Its motion is along (x, y, z) = (0.00, 0.61, 0.79), with an e of 0.13 C/m² in size and a stiffness at zero field of 45.2 GPa. The static permittivity along that normal is 18.9.", "In a film that its substrate holds in the plane, the transverse coefficient e₃₁,f, which is the charge on its faces for a stretch in the plane, is up to 0.11 C/m² in size, with the film's normal along (x, y, z) = (0.00, 0.69, 0.72). With that normal, e₃₁,f is +0.11 C/m² for a stretch along (x, y, z) = (0.00, 0.72, −0.69), against −0.04 for one across that. Of the +0.11, −0.06 comes from the electrons with the atoms held, and +0.17 from the atoms' shifts, to which the vibration at 124 cm⁻¹ (51% Sb, 26% Sr and 19% La, by kinetic energy) gives +0.16. The harvesting figure e₃₁,f²/ε is up to 0.08 GPa, with the normal along (x, y, z) = (0.00, 0.69, 0.73), where the film's relative permittivity is 16.7.", "In size, the largest longitudinal d is 1.4 pC/N, along (x, y, z) = (0.00, −0.91, 0.41). The largest voltage coefficient g of a plate with electrodes on its faces, which is d over the free crystal's permittivity, both along its normal, is 9.0 mV m/N, along (x, y, z) = (0.00, −0.90, 0.43). The largest shear coefficient of any cut is 2.8 pC/N in size, with the field along a, and the shear in a plane that contains the field. The hydrostatic coefficient, which is the polarisation that an equal pressure on all sides gives, is 0.2 pC/N in size. For a field along the polar axis, in whichever sense gives the larger result, the least of the three principal strain coefficients is −0.3 pC/N. That is no further from zero than its error of 0.8 pC/N, so its sign isn't settled."]}, "run_times": {"this_property": ["r²SCAN+rVV10 finite-difference Γ-point phonons with their ground state (4 atoms, 196 k-points): 24 s on 16 vCPUs (AMD EPYC).", "r²SCAN DFPT permittivity and Born charges with their ground state (4 atoms, 196 k-points, further k-points of its own for the field's response): 37 s on 4 vCPUs (AMD EPYC).", "r²SCAN+rVV10 single point with Berry-phase polarisation, 5 runs (4 atoms, 7×7×7 k-mesh): 20 to 34 s each on 4 vCPUs (Intel Xeon), summing to 2.6 min.", "Together these used 19 vCPU-minutes."]}}